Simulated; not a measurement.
{"formula": "KBiZnSe3", "space_group": "P2_1/m", "property": "relaxed structure and formation energy", "method": {"name": "r²SCAN+rVV10", "program": "dft"}, "notes": ["A learned potential took the relaxation's first steps, and DFT finished it. No distortion of lower symmetry was looked for, except any that an order of spins or orbitals brings, so the crystal may be unstable against one.", "The values with spin–orbit coupling rest on a further run, with no atom moved. All the others leave it out. In our tests on four compounds of Pb, formation energies lay 0.12 eV per atom below measured enthalpies on average without the coupling, and 0.03 below with it.", "The hull is built from a list of measured and predicted phases of these elements, in the same method. Most of those were relaxed by a learned potential and then loosely by DFT, which in a few left the potential's cell as it was.", "Without spin–orbit coupling, which lowers free atoms of Tl, Pb, Bi and Po, the cohesive energy is too high.", "A label such as Se1 counts that element's sites, in the structure's order.", "The formation energy is relative to bcc K, rhombohedral Bi, hcp Zn and trigonal Se.", "Our list of phases has no other structure of this formula, so none was compared.", "Without spin–orbit coupling, the gap in r²SCAN+rVV10 of a compound of Pb, Bi or Po can be far wider than the real one, as it is in PbTe and Bi₂Te₃.", "With spin–orbit coupling a gap in r²SCAN+rVV10 is usually too narrow, so it needn't be nearer the real one than the gap without."], "structure": {"cell": {"a": 9.21, "b": 4.141, "c": 9.512, "beta": 104.41}, "sites": [["K", "2e", 0.1877, 0.25, 0.2329], ["Bi", "2e", 0.6635, 0.25, 0.1349], ["Zn", "2e", 0.0844, 0.25, 0.6057], ["Se", "2e", 0.1138, 0.25, 0.8674], ["Se", "2e", 0.5584, 0.25, 0.8365], ["Se", "2e", 0.8081, 0.25, 0.4801]], "relaxed_in": "r²SCAN+rVV10", "before_relaxation": {"source": "a calculated one from the Alexandria database", "space_group": "P2_1/m", "cell": {"a": 9.453, "b": 4.198, "c": 9.775, "beta": 105.17}, "sites": [["K", "2e", 0.188, 0.25, 0.2298], ["Bi", "2e", 0.6614, 0.25, 0.1372], ["Zn", "2e", 0.0844, 0.25, 0.6041], ["Se", "2e", 0.1199, 0.25, 0.8637], ["Se", "2e", 0.5591, 0.25, 0.8427], ["Se", "2e", 0.8101, 0.25, 0.4803]]}}, "values": {"formation_energy_eV_per_atom": -0.856, "energy_above_hull_meV_per_atom": 39, "cohesive_energy_eV_per_atom": 3.07, "band_gap_eV": 1.98, "gap_is_direct": false, "least_direct_gap_eV": 2.26, "density_g_per_cm3": 5.2, "volume_Å3_per_atom": 29.28, "magnetic_order": "none", "formation_energy_with_spin_orbit_eV_per_atom": -0.806, "band_gap_with_spin_orbit_eV": 1.33, "least_direct_gap_with_spin_orbit_eV": 1.54, "dimensions_of_bonding": 3, "is_polar": false, "nearest_neighbours_Å": {"Zn–Se": 2.44, "Bi–Se": 2.76, "K–Se": 3.31}, "neighbours": {"K": "7 Se at 3.31 to 3.42 Å", "Bi": "6 Se at 2.76 to 3.22 Å [BiSe₆ octahedron, uneven bonds, angles 84 to 93°]", "Zn": "4 Se (1 at 2.44, 2 at 2.52 and 1 at 2.53 Å) and 2 Zn at 3.03 Å [ZnSe₄ tetrahedron, angles 106 to 112°]", "Se1": "1 Zn at 2.44 Å, 2 Bi at 2.92 Å and 3 K (1 at 3.37 and 2 at 3.40 Å)", "Se2": "3 Bi (1 at 2.76 and 2 at 2.97 Å) and 2 K at 3.31 Å", "Se3": "3 Zn (2 at 2.52 and 1 at 2.53 Å), 1 Bi at 3.22 Å and 2 K at 3.42 Å"}, "shortest_distances_of_other_pairs_Å": {"Bi–Zn": 3.59, "K–Zn": 3.85}, "lowest_mixture_of_other_formulas": [{"formula": "KBiSe2", "space_group": "R-3m", "share_of_atoms": 0.667, "formation_energy_eV_per_atom": -0.928}, {"formula": "ZnSe", "space_group": "F-43m", "share_of_atoms": 0.333, "formation_energy_eV_per_atom": -0.828, "structure_is_from": "the Materials Project"}], "energy_above_that_mixture_meV_per_atom": 39}, "notes_on_the_results": {"notes": ["Through its 6 Se, Bi shares edges with 4 Bi and 2 Zn, and a corner with 1 Zn. Through its 4 Se, Zn shares edges with 2 Bi and 2 Zn, and corners with 1 Bi and 2 Zn (Zn–Se–Zn 111°). That count leaves out K.", "No moments survive from a start with parallel spins.", "The band gap is indirect, from a point near k = (0, 0.17, 0.5) to the zone-boundary point k = (0.5, 0, −0.5). The least direct gap lies at the zone-boundary point k = (0.5, 0, 0). Here k is in the reciprocal axes of the conventional cell."], "on_the_method": {"known_error": "On compounds with a large volume per atom in our tests, it missed measured formation enthalpies by 0.06 eV per atom and volumes by 1.7% on average. Its competing phases and elements may have used any of our builds. Put on one zero, their energies agreed within 0.13 meV per atom in nine of ten, but about one magnetic run in fifty ended in another state."}}, "run_times": {"relaxation_and_ground_state": ["The learned potential PET-MAD, first guess at the structure, which DFT may not use (12 atoms): 11 s on 4 vCPUs (AMD EPYC).", "r²SCAN+rVV10 single point, 2 runs (12 atoms, 24 k-points): 11 s and 28 s (spin-polarised) on 4 vCPUs (Intel Xeon).", "r²SCAN+rVV10 single point (12 atoms, 120 k-points): 16 s on 16 vCPUs (Intel Xeon).", "r²SCAN+rVV10 relaxation (12 atoms, 24 k-points, 9 steps): 18 s on 16 vCPUs (Intel Xeon).", "r²SCAN+rVV10 single point with band energies, 2 runs (12 atoms, 24 k-points): 15 s (bands at 86 k-points) and 16 s (bands at 55 k-points) on 16 vCPUs (Intel Xeon).", "r²SCAN+rVV10 single point with band energies (12 atoms, 24 k-points, bands at 11 k-points): 16 s on 4 vCPUs (Intel Xeon).", "r²SCAN+rVV10+SOC single point with band energies, 2 runs (12 atoms, 24 k-points): 19 s (bands at 14 k-points) and 30 s (with a search for the band edges over many further k-points) on 16 vCPUs (Intel Xeon).", "Together these used 35 vCPU-minutes."]}}